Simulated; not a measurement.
{"formula": "Sr3Sn2O7", "space_group": "Cmcm", "property": "barrier to an ion's migration", "of": {"ion": "O", "charge": -2, "mechanism": "vacancy", "path": "the easiest that leads in all three directions"}, "method": {"name": "r²SCAN in a supercell, on paths from nudged elastic bands in the learned potential PET-OMat", "program": "The DFT code, with UPET 0.3.1 and ASE 3.30 for the paths", "known_error": "For doubly charged ions in crystals without moments we have compared only four barriers with measurements, which plain r²SCAN missed by 0.1 to 0.3 eV, three of them too low."}, "notes": ["The barrier is the least energy, above the lowest form of one isolated vacancy, at which the hops that were found join into one network in three directions. The energy to make the vacancy, its binding to other defects, and zero-point motion are left out.", "The potential's own figures come from structures that the learned potential PET-OMat relaxed and DFT didn't. The potential was trained on PBE, and has no notion of charge.", "The limiting hop is that of DFT's path, and needn't be the one that sets the potential's own barrier.", "Within one search, any second potential only recalculates the energies, with no atom moved, and its figures aren't given here.", "An element's sites are numbered in the order in which the structure lists them.", "The search follows a limited number of forms and hops, and can miss a lower path.", "Fixed settings of the search for hops, unless a run says otherwise: BFGS relaxes the defect's forms to 0.015 eV/Å or for 150 steps, whichever comes first. Each hop is first relaxed halfway along, in up to 5 of the roomiest ways past the atoms in between. Only hops that may bear on a barrier, and a few more, get a band, by one of those ways. Another way gets one only if its middle lies below that band's top, so a lower way can be missed. A band starts with 5 to 9 images between its ends, and has springs of 1 eV/Å² and the improved tangent. FIRE moves it to 0.3 eV/Å or for 25 steps, and then, with its top image climbing and looser limits for the others, to 0.04 eV/Å or for 80 steps. A band that passes a resting place is split there. A top image that hasn't settled is then moved on its own, by BFGS. A hop is given up if its ends relax to other places, if over 0.12 eV/Å is left on its top image, or if an atom jumps over 2.2 Å between images. In a larger cell BFGS relaxes each form and saddle to 0.01 eV/Å or for 110 steps, with a saddle kept from moving along its band. Any band still running 120 minutes into the search is stopped, and so is any relaxation at 180 minutes.", "Fixed settings of DFT's correction of a hop: it takes up to 10 quasi-Newton steps, which start from the potential's force constants and move no atom over 0.2 Å. They end once the next is predicted to change the energy by under 0.02 eV, or 0.06 after the last that is allowed, and that change is added. A saddle whose first forces reach 0.15 eV/Å (rms) is also tested by a step off it, if any step is left.", "The values leave out spin–orbit coupling.", "The remaining notes are on the crystal's structure and ground state.", "The gap in r²SCAN is typically 20 to 30% too narrow, by our tests."], "caution": "Some of these results are doubtful; see the notes after them.", "values": {"barrier_in_all_three_directions_eV": 1.84, "hops_calculated_in_DFT": [{"between": "O4 and O4", "length_Å": 3.65, "saddle_above_the_lowest_form_eV": 1.84}, {"between": "O4 and O4", "length_Å": 3.63, "direction": "in the ab plane", "saddle_above_the_lowest_form_eV": 1.89}], "energy_above_the_lowest_form_eV": {"O1": 0.0, "O4": 0.2, "O2": 0.24, "O3": 0.29}, "neighbours_of_the_moving_ion": {"at_the_limiting_saddle": "3 Sr at 2.27 to 2.55 Å, 1 more Sr at 2.86 Å and 2 Sn at 3.38 to 3.91 Å", "nearest_other_atom_there": "O at 2.97 Å", "nearest_Sr_there_had_they_not_moved": "2.03 to 2.84 Å", "nearest_Sr_when_it_is_on_its_lattice_site": "2 at 2.42 to 2.53 Å"}, "by_the_learned_potential_alone": {"barrier_in_all_three_directions_without_size_correction_eV": 2.1, "energies_along_the_limiting_hop_without_size_correction_eV": [0.28, 0.58, 0.69, 1.64, 2.11, 1.1, 0.62, 0.57, 0.28], "limiting_hop_bows_by_Å": 0.8}}, "structure": {"cell": {"a": 20.539, "b": 5.798, "c": 5.722}, "sites": [["Sr", "4c", 0, 0.2468, 0.25], ["Sr", "8g", 0.1868, 0.2387, 0.25], ["Sn", "8g", 0.0985, 0.7489, 0.25], ["O", "4c", 0, 0.6836, 0.25], ["O", "8e", 0.0843, 0, 0], ["O", "8e", 0.3898, 0, 0], ["O", "8g", 0.197, 0.8036, 0.25]], "relaxed_in": "r²SCAN", "starting_structure": "a calculated one from the Materials Project"}, "ground_state": {"method": "r²SCAN", "program": "dft", "energy_above_hull_meV_per_atom": 1, "magnetic_order": "none"}, "notes_on_the_results": {"notes": ["The supercell has 96 atoms and repeats every 8.1 Å, with the crystal's lattice held. The vacancy is made by removing O²⁻, against a uniform background charge, so no polaron goes with it. PET-MAD was tried first, but didn't reach the saddle of a hop that might decide the barrier.", "In PET-OMat the perfect supercell is slightly unstable: relaxed from small random shifts, its atoms end up to 0.25 Å from their sites, and its energy falls by 3.0 meV per atom, or 0.29 eV in all. The hops are those of the distorted supercell, with one of each kind standing for the rest.", "As the potential relaxes it in this supercell, without DFT, the vacancy is lowest at O1. It is 0.04 eV higher at O3, 0.19 eV higher at O2 and 0.28 eV higher at O4.", "The path also needs 2 other kinds of hop, with lower saddles, which this calculation left to the potential.", "The barrier isn't corrected for the strain between the defect and its periodic copies, which is often worth 0.1 eV. The potential's correction, from a cell of 288 atoms (11.6 Å), wasn't applied, since the potential misses r²SCAN's energy for a form or saddle here by over 0.2 eV.", "On the potential's vacancy and saddle, r²SCAN found forces of 0.56 eV/Å (rms). Relaxing them in r²SCAN moved atoms by up to 0.40 Å. That took 6 steps for the vacancy and 1 step for the saddle.", "Of 23 candidate hops, the potential has a finished band for 10. With no correction for the cell's size, it has the limiting hop's top at 2.11 eV. The lowest hops that this calculation left to the potential are one from O4 to O3, of 2.88 Å, with its top at 1.02 eV; one from O4 to O2, of 2.95 Å, at 1.04 eV; one from O1 to O3, of 2.88 Å, at 1.07 eV. Those with no finished band include one from O4 to O4, of 4.54 Å in the bc plane, whose roughly relaxed middle lies at 1.81 eV.", "The easiest path, which crosses the crystal along c, takes 0.60 eV, by a calculation that rests partly on structures which only the potential PET-MAD relaxed."]}, "run_times": {"this_property": ["The learned potential PET-MAD, relaxations and nudged elastic bands for a vacancy's hops, then single points of the smaller cell in PET-OMat (95 atoms, at least 11 paths, minima and saddles relaxed again with 287 atoms): 37 min on 16 vCPUs (AMD EPYC).", "The learned potential PET-OMat, relaxations and nudged elastic bands for a vacancy's hops, then single points of the smaller cell in PET-MAD (95 atoms, at least 10 paths, minima and saddles relaxed again with 287 atoms): 19 min on 16 vCPUs (AMD EPYC).", "The learned potential PET-OMat, finite-difference Hessian to precondition DFT's steps, 6 runs (95 atoms): 80 to 97 s each on 4 vCPUs (AMD EPYC), summing to 9.3 min.", "r²SCAN single point, 36 runs (95 atoms, 1 k-point, charged cell): 31 to 47 s each on 4 vCPUs (AMD EPYC), summing to 24 min.", "Together these used 17 vCPU-hours."]}}